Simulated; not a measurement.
{"formula": "Ba8SrPd4", "space_group": "C2/m", "property": "plasma frequency and Fermi velocity", "method": {"name": "r²SCAN", "program": "The DFT code and BoltzTraP2 26.3.1", "known_error": "In our tests on 28 metals, its plasma frequencies missed the measured ones by 13% in the median and were mostly too high, most of all in the magnets Fe and FeSn, at 1.7 and 2.6 times the measured."}, "notes": ["BoltzTraP2 interpolated the bands from 792 irreducible k-points. The sums over the Fermi surface are at 300 K, without spin–orbit coupling. The plasma frequency is Drude's, unscreened. All electrons are taken to have one mean free path λ, which isn't calculated. Correlations that make electrons heavier are left out.", "These are the figures of the magnetic order that is given, and can change much with that order."], "caution": "The crystal's structure or ground state is in some doubt; see the notes after the results.", "structure": {"cell": {"a": 22.675, "b": 4.626, "c": 15.524, "beta": 131.75}, "sites": [["Ba", "4i", 0.0402, 0, 0.7361], ["Ba", "4i", 0.2933, 0, 0.9325], ["Ba", "4i", 0.3366, 0, 0.6563], ["Ba", "4i", 0.3606, 0, 0.4014], ["Sr", "2a", 0, 0, 0], ["Pd", "4i", 0.1478, 0, 0.4678], ["Pd", "4i", 0.335, 0, 0.1735]], "relaxed_in": "r²SCAN", "starting_structure": "a calculated one from the Alexandria database"}, "values": {"plasma_frequency_eV": 1.68, "rms_fermi_velocity_1e5_m_per_s": 3.07, "resistivity_times_mean_free_path_1e-16_ohm_m2": 56.5, "lowest_plasma_frequency_eV": 1.36, "highest_plasma_frequency_eV": 1.94, "resistivity_times_mean_free_path_along_best_axis_1e-16_ohm_m2": 42.8, "resistivity_times_mean_free_path_along_worst_axis_1e-16_ohm_m2": 82.5, "spin_polarisation_of_current_percent": -7}, "ground_state": {"method": "r²SCAN", "program": "dft", "energy_above_hull_meV_per_atom": 22, "magnetic_order": "ferromagnetic", "kind_of_order_is_decided_in_this_method": false}, "notes_on_the_results": {"notes": ["The plasma frequency is 1.94 eV at 12° from c, 1.68 along b and 1.36 at 12° from the normal to the bc plane, with a root mean square of 1.68.", "The resistivity times λ is 42.8 × 10⁻¹⁶ Ω m² at 10° from c, 56.8 along b and 82.5 at 10° from the normal to the bc plane, with a harmonic mean of 56.5.", "The mean plasma frequency is 1.14 eV for the majority spin and 1.23 eV for the minority spin, which add in squares. In these sums the two spins have 0.22 and 0.31 states per eV and atom, with root-mean-square velocities of 3.25 and 2.94 × 10⁵ m/s. With one relaxation time, the current's spin polarisation is 7%, in favour of the minority spin.", "The remaining notes are on the crystal's structure and ground state.", "The magnetic order is undecided, since no order with opposed spins was tried. DFT often gives a metal weak moments that the real one lacks, so this one's may not be real."]}, "run_times": {"this_property": ["r²SCAN single point with band energies, 8 runs (13 atoms, 180 k-points, spin-polarised): from 2.2 min (bands at 40 k-points) to 4.4 min (bands at 320 k-points) on 16 vCPUs (AMD EPYC), summing to 25 min.", "BoltzTraP2, band interpolation and Boltzmann transport, 4 runs (13 atoms, 16 bands): from 2 s (40 irreducible k-points) to 4 s (792 irreducible k-points) on 4 vCPUs (Intel Xeon), summing to 12 s.", "Together these used 6.8 vCPU-hours."]}}